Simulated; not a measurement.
{"formula": "Sr2YCu3O7", "space_group": "Pmmm", "property": "orbital make-up of the electronic states", "method": {"name": "r²SCAN, with Löwdin's projections of the states", "program": "our DFT code", "known_error": "In our tests on 61 crystals, our DFT code and VASP agreed within 0.05 eV on a centre and 1 point on a share nine times in ten, but another choice of orbitals often changes a share by 10 to 60% of itself, and typically moves a centre by 0.1 eV, or by 0.3 for an early metal's d and 0.7 for a metal's p."}, "notes": ["Our DFT code projects the states on free atoms' orbitals, made orthogonal by Löwdin's method, and our own script averages over energy, so counts and shares are approximate.", "A shell's centre is the mean energy of the middle 80% of its filled states, over all its element's atoms, and its marks are the means around their 10% and 90% points. Its count includes its share of the bonds, so a formally empty shell has one too.", "What a shell has below the lowest energy that is counted, as in the 2s bands of N, O and F, is left out, so its count can be short.", "Energies are from the Fermi level, and states are counted down to −12 eV. A shell may have gaps between its marks, so its centre is a mean and needn't be a level. Weight in a distant band can pull a mark far out, and the centre too.", "Densities of states are of both spins, and are converged to about 5%, except beside narrow peaks and in dips. Those at the Fermi level are averaged over about 0.1 eV, so beside a steep edge they take in its tail.", "The rest of the states lies in shells that aren't named, such as most elements' outer s, or in no orbital, as between the atoms. Most metals' empty p shells aren't projected on, so their neighbours' counts and shares take in part of that weight.", "The empty d shell of Sr is projected on for the shares, and not for the counts.", "The d shells of Sr and Y are wide enough to take in part of the neighbours' states, so their weight in the filled states and at the Fermi level can be too high.", "The remaining notes are on the crystal's structure and ground state.", "Without a U, r²SCAN can turn an insulating oxide or halide with moments into a metal.", "r²SCAN can give a metal moments that are too large, or that the real one lacks, and can choose the wrong order."], "caution": "The crystal's structure or ground state is in some doubt; see the notes after the results.", "values": {"filled_shells": {"Y 4d": {"electrons_per_atom": 1.2, "centre_eV": -3.96, "lower_mark_eV": -6.1, "upper_mark_eV": -1.7}, "Cu 3d": {"electrons_per_atom": 9.2, "centre_eV": -2.94, "lower_mark_eV": -5.3, "upper_mark_eV": -1.0}, "O 2p": {"electrons_per_atom": 5.1, "centre_eV": -3.12, "lower_mark_eV": -5.7, "upper_mark_eV": -0.9}}, "states_at_the_fermi_level_per_eV_per_atom": 0.18, "mean_states_per_eV_per_atom_in_ranges_from_the_fermi_level": {"−1.5 to 0 eV": 0.79, "−0.3 to 0 eV": 0.21, "0 to 0.3 eV": 0.14, "0 to 1.5 eV": 0.13}, "shares_at_the_fermi_level_percent": {"O 2p": 47, "Cu 3d": 44, "Sr 4d": 1, "the rest": 8}, "states_at_the_fermi_level_per_eV_per_atom_of_its_element": {"Sr 4d": 0.013, "Y 4d": 0.009, "Cu 3d": 0.34, "O 2p": 0.16}}, "structure": {"cell": {"a": 3.7, "b": 3.84, "c": 11.362}, "sites": [["Sr", "2q", 0, 0, 0.3199], ["Y", "1a", 0, 0, 0], ["Cu", "1h", 0.5, 0.5, 0.5], ["Cu", "2t", 0.5, 0.5, 0.1506], ["O", "1d", 0.5, 0, 0.5], ["O", "2r", 0, 0.5, 0.1243], ["O", "2s", 0.5, 0, 0.1292], ["O", "2t", 0.5, 0.5, 0.3379]], "relaxed_in": "r²SCAN", "starting_structure": "a calculated one from the Materials Project"}, "ground_state": {"method": "r²SCAN", "program": "our DFT code", "energy_above_hull_meV_per_atom": 19, "magnetic_order": "antiferromagnetic"}, "notes_on_the_results": {"notes": ["Within 1.5 eV of the Fermi level the density of states, per eV and atom and averaged over about 0.1 eV, is highest (1.40) at −1.30 eV. It stays above half of that from −2.98 to −0.78 eV, which reaches beyond those 1.5 eV. Within 1.5 eV of the Fermi level it is lowest (0.095) at +0.30 eV.", "The remaining notes are on the crystal's structure and ground state.", "Learned potentials relaxed some other structures of this formula and put them higher, and DFT didn't calculate them, so one may still be lower."]}, "run_times": {"this_property": ["Our DFT code, r²SCAN single point with density of states, 2 runs (26 atoms, 7×7×7 k-mesh, 13×13×13 k-mesh for the density of states, spin-polarised): 6.3 to 6.7 min each on 16 vCPUs (AMD EPYC).", "Of these, the runs added for the analysis of the shells (methods run: r²SCAN) used 1.7 vCPU-hours.", "Of these, the runs added for the analysis of the Fermi level (methods run: r²SCAN) used 1.8 vCPU-hours.", "A calculation may also rest on runs that weren't added for it."]}}